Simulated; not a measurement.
{"formula": "Na3PS4", "space_group": "P-42_1c", "property": "the electronic and static permittivities, Born charges and optical vibrations at Γ", "method": {"name": "the dielectric response, starting from the crystal as relaxed in B3LYP", "program": "our DFT code", "run_in": "B3LYP", "as_run": ["Our DFT code calculated the response to a field and the vibrations at Γ by perturbation theory in B3LYP, for the relaxed crystal. The force constants come from a coarser k-mesh than usual, and are corrected by the change that r²SCAN shows between the two."], "by_quantity": ["birefringence: B3LYP, of the electrons alone, at long wavelengths; in size", "refractive index: B3LYP, of the electrons alone, at long wavelengths"], "in_general": "Perturbation theory gives the electronic permittivity and, except in most magnets, the Born charges. Where it can't take the ground state's functional, another stands in. Harmonic vibrations give the ions' part. Against measurements, r²SCAN's electronic permittivity was typically 5% off (HSE06's 2%), at worst 31% high or 66% low, and the top frequency 3%. Across 120 crystals, r²SCAN's static permittivity was typically 4% off below 20, and 21% above. Our DFT code gives the electrons' response and force constants. A repeat uses VASP. Our own scripts take slopes where runs give only forces or Berry phases, impose symmetry and sum rules, find the modes, and apply Gonze and Lee's formulas."}, "notes": ["Our DFT code calculated the response to a field and the vibrations at Γ by perturbation theory in B3LYP, for the relaxed crystal. The force constants come from a coarser k-mesh than usual, and are corrected by the change that r²SCAN shows between the two."], "structure": {"cell": {"a": 7.077, "c": 7.234}, "sites": [["Na", "2a", 0, 0, 0], ["Na", "4d", 0, 0.5, 0.1002], ["P", "2b", 0, 0, 0.5], ["S", "8e", 0.1488, 0.1881, 0.3369]], "relaxed_in": "B3LYP", "starting_structure": "a measured one from the Crystallography Open Database"}, "values": {"electronic_permittivity": 3.62, "static_permittivity": 12.5, "refractive_index": 1.902, "birefringence": 0.01, "lowest_optical_vibration_at_Γ_in_cm⁻¹": 20, "highest_vibration_at_Γ_without_the_longitudinal_shift_in_cm⁻¹": 550, "highest_vibration_at_Γ_with_the_longitudinal_shift_in_cm⁻¹": 553}, "notes_on_the_results": {"notes": ["Electronic permittivity ε∞, with the ions held: 3.63 in the plane of a and b and 3.59 along c, with a mean of 3.62. Well below the gap and above the vibrations, the mean gives a refractive index of 1.902, and the birefringence is 0.010, with the lower index for a field along c.", "Born charges in e, as means over directions: Na1 +1.25 (principal values +1.12, +1.12 and +1.51), Na2 +1.19 (principal values +1.05, +1.10 and +1.42), P +2.63, S −1.56 (principal values −2.21, −1.25 and −1.23).", "Static permittivity, with the ions free and the cell held: 12.7 in the plane of a and b and 12.2 along c, with a mean of 12.5. Of the 8.91 that the ions add to the mean, 2.82 comes from the vibration at 59 cm⁻¹ (kinetic energy 77% Na and 19% S), 1.91 from that at 67 cm⁻¹ (82% Na and 14% S) and 1.62 from that at 85 cm⁻¹ (73% S and 19% Na). The lowest vibration that adds 0.1 or more is at 20 cm⁻¹ (65% Na and 33% S), and adds 0.12. The polar vibrations' mean frequency, weighted by what each adds and taken over inverse squares, is 69 cm⁻¹.", "Optical vibrations at Γ, without the longitudinal shift, run from 20 to 550 cm⁻¹, and number 45. The lowest one's kinetic energy is 65% Na and 33% S, and the highest one's 66% P and 33% S. With the field that a long polar wave brings, the highest frequency in any direction is 553 cm⁻¹."]}, "run_times": {"this_calculation": ["Our DFT code, B3LYP DFPT Γ-point phonons with their ground state (16 atoms, 3×3×3 k-mesh): 10 min on 32 vCPUs (AMD EPYC).", "Our DFT code, r²SCAN DFPT Γ-point phonons with their ground state, 2 runs (16 atoms): 25 s (3×3×3 k-mesh) and 75 s (48 k-points) on 16 vCPUs (Intel Xeon).", "Our DFT code, B3LYP single point (16 atoms, 3×3×3 k-mesh): 34 s on 16 vCPUs (Intel Xeon).", "Our DFT code, B3LYP DFPT permittivity and Born charges with their ground state (16 atoms, 3×3×3 k-mesh): 4.4 min on 32 vCPUs (Intel Xeon).", "Together these used 8.4 vCPU-hours."]}}